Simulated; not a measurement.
{"formula": "LiScPo2", "space_group": "P-3m1", "property": "effective masses", "method": {"name": "r²SCAN+rVV10 without spin–orbit coupling or phonons, as the bare bands' conductivity masses, averaged over each edge's carriers at 300 K", "program": "The DFT code and BoltzTraP2 26.3.1", "known_error": "In our tests on two lead chalcogenides, of whose gaps spin–orbit coupling takes much, masses without it were about four times the measured ones or more."}, "notes": ["A carrier's mass is the harmonic mean over directions.", "The distance to the next band is the least at one k-point, among the states within 0.1 eV of the edge.", "Spin–orbit coupling splits a degenerate valence top, and can make the holes' density-of-states mass lighter.", "The remaining notes are on the crystal's structure and ground state.", "Nearly all the compounds of Po from which the hull is built are copies of like elements' compounds, so a missing competing phase is likelier than usual.", "Without spin–orbit coupling, the gap in r²SCAN+rVV10 of a compound of Pb, Bi or Po can be far wider than the real one, as it is in PbTe and Bi₂Te₃.", "With spin–orbit coupling a gap in r²SCAN+rVV10 is usually too narrow, so it needn't be nearer the real one than the gap without."], "caution": "Some of these results are doubtful; see the notes after them.", "structure": {"cell": {"a": 4.244, "c": 7.091}, "sites": [["Li", "1a", 0, 0, 0], ["Sc", "1b", 0, 0, 0.5], ["Po", "2d", "1/3", "2/3", 0.252]], "relaxed_in": "r²SCAN+rVV10", "starting_structure": "a guess, made by putting other elements into another crystal's structure, with its cell estimated from like compounds, by learned potentials and a fit to DFT's volumes"}, "values": {"electron_mass_mₑ": 0.68, "electron_masses_by_direction_mₑ": {"in the ab plane": 0.52, "along c": 1.7}, "electron_density_of_states_mass_mₑ": 2.0, "effective_density_of_conduction_states_at_300_K_per_cm3": 7.2e+19, "conduction_bottom_at": "L", "distance_to_the_next_conduction_band_eV": 1.17, "hole_mass_mₑ": 0.28, "hole_masses_by_direction_mₑ": {"in the ab plane": 0.2, "along c": 2.3}, "hole_density_of_states_mass_mₑ": 1.0, "effective_density_of_valence_states_at_300_K_per_cm3": 2.6e+19, "valence_top_at": "Γ", "distance_to_the_next_valence_band_eV": 0.0}, "ground_state": {"method": "r²SCAN+rVV10", "program": "dft", "energy_above_hull_meV_per_atom": 0, "magnetic_order": "none"}, "notes_on_the_results": {"notes": ["Spin–orbit coupling, which is left out, takes much of HSE06's gap, so the real masses may be far from these, and even several times lighter.", "Two bands meet at the valence top, to within 5 meV.", "The remaining notes are on the crystal's structure and ground state.", "Spin–orbit coupling takes the ground state's density of states at the Fermi level from 0.00 to 0.11 per eV per atom."]}, "run_times": {"this_property": ["r²SCAN+rVV10 single point with band energies, 7 runs (4 atoms, 243 k-points): from 12 s (bands at 1 k-point) to 26 s (bands at 320 k-points) on 4 vCPUs (Intel Xeon), summing to 2.4 min.", "BoltzTraP2, band interpolation and Boltzmann transport (4 atoms, 4 bands, 629 irreducible k-points): 37 s on 4 vCPUs (AMD EPYC).", "Together these used 12 vCPU-minutes."]}}